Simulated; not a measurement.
{"formula": "Mg7Ag3", "space_group": "C2/m", "property": "optical response and colour of a metal", "method": {"name": "r²SCAN", "program": "dft", "known_error": "In our tests on 21 metals, its reflectance near 633 nm missed the measured one by 4 percentage points in the median, but by 19 to 28 in copper, TiN and AuAl₂, and in an earlier test by 38 in VN."}, "notes": ["The spectrum is that of independent particles, without local fields or spin–orbit coupling. The free electrons' damping isn't calculated, but taken as 0.1 eV. The transitions between bands are smeared by 0.1 eV, and their lifetimes, which would smooth peaks and dips, are left out.", "A reflectance is a flat surface's at normal incidence, and the colour is that of its mirror reflection in daylight. They and ε are means over polarisations. The film is free-standing and has that mean ε, and the sunlight is AM1.5G. The sphere is far smaller than the wavelength, and a value for a range is a mean over photon energy.", "r²SCAN puts the filled d bands of Ag too high, so any transitions from them begin too low, in a true metal by some tenths of an eV.", "The lowest plasmon is taken as the first energy at which ε₁ rises through zero with an ε₂ under 2, or under 5 if that zero is sharp. The strongest peak of energy loss can lie far higher. Over 8 eV ε₁ often grazes zero, so the plasmon can be many eV wide, and another zero could have counted. Its energy hasn't been tested against measurement."], "caution": "The crystal's structure or ground state is in some doubt; see the notes after the results.", "structure": {"cell": {"a": 14.498, "b": 4.734, "c": 5.929, "beta": 105.51}, "sites": [["Mg", "2a", 0, 0, 0], ["Mg", "4i", 0.1991, 0, 0.6955], ["Mg", "4i", 0.3796, 0, 0.0994], ["Mg", "4i", 0.4039, 0, 0.6169], ["Ag", "2c", 0, 0, 0.5], ["Ag", "4i", 0.1945, 0, 0.2099]], "relaxed_in": "r²SCAN", "starting_structure": "a calculated one from the Alexandria database"}, "values": {"unscreened_plasma_energy_of_free_electrons_eV": 6.45, "least_unscreened_plasma_energy_over_polarisations_eV": 6.19, "polarisation_of_plasmon_and_onset": "in the direction in which the crystal conducts best", "lowest_plasmon_eV": 10.18, "interband_onset_eV": null, "reflectance_percent": {"450 nm": 82, "550 nm": 81, "633 nm": 82, "650 nm": 82}, "permittivity_at_633_nm": {"ε1": -26, "ε2": 17}, "interband_ε2": {"0.5 eV": 86, "0.75 eV": 58, "1 eV": 55, "1.25 eV": 39, "1.5 eV": 35, "2 eV": 16, "3 eV": 4.9, "5 eV": 0.99}, "plasmonic_quality_−ε1/ε2_at_633_nm": 1.5, "colour_CIELAB": {"L*": 92, "a*": 1, "b*": -1, "C*": 2}, "sunlight_absorbed_by_an_opaque_piece_percent": 19, "daylight_through_a_10_nm_film_percent": 21, "width_of_hyperbolic_range_eV": 0.0, "absorption_of_a_small_sphere_in_water_um2_per_um3": {"400 to 700 nm": 8.4, "700 to 1350 nm": 2.4}, "mean_interband_ε2_from_800_to_2500_nm": 52}, "ground_state": {"method": "r²SCAN", "program": "dft", "energy_above_hull_meV_per_atom": 22, "magnetic_order": "none"}, "notes_on_the_results": {"notes": ["The free electrons' plasma energy is 6.45 eV (6.9 along b, 6.2 at 10° from c and 6.2 at 26° from a). The plasmon is given for light polarised in the direction in which the crystal conducts best. With the transitions between bands, the lowest plasmon lies at 10.18 eV, where that polarisation's ε₁ rises through zero and ε₂, with the free electrons' part, is 0.79.", "Up to 8 eV, the mean ε₂ of the transitions between bands has a local peak of 1.2 at 5.7 eV. For light polarised in the direction in which the crystal conducts best, the ε₂ of the transitions between bands is already over 1 at 0.3 eV, the lowest energy that is looked at, so no onset is given. A clear window, in which it stays under 1 just above the plasmon, is looked for only where the plasmon lies under 5 eV.", "At 633 nm, depending on the polarisation, the reflectance runs from 78 to 86%, a contrast of 8 points.", "Between 0.5 and 5 eV, a small sphere of it in water absorbs with its most prominent peak at 4.92 eV, where its cross-section for each volume is 491 μm² per μm³ and ε is −3.4 + 1.0i. The sphere's plasmon needs ε₁ near −3.5 and a small ε₂.", "The remaining notes are on the crystal's structure and ground state.", "Learned potentials relaxed some other structures of this formula and put them higher, and DFT didn't calculate them, so one may still be lower."]}, "run_times": {"this_property": ["r²SCAN single point with independent-particle optics (10 atoms, 324 k-points, 122 bands, k·p interpolation between the k-points): 42 s on 16 vCPUs (AMD EPYC)."]}}